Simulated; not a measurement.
{"formula": "LaNi2GaSb", "space_group": "P4/nmm", "property": "Bader charges", "method": {"name": "r²SCAN, with Bader's analysis of the density", "program": "our DFT code", "known_error": "In our tests on over 100 crystals, our DFT code's and VASP's mean charges of an element differed by 0.01 e in the median, and by about 0.3 e at most, in perchlorates, where our DFT code's match a calculation with all the electrons."}, "notes": ["Sites are numbered by element in the order of the structure's list, and are given only where an element's atoms differ by 0.05 e or more.", "A Bader charge is not an oxidation state: in a salt it's usually smaller, and in an alloy it also counts how the atoms share the space.", "Our own script averages the atoms' charges, and gives any maximum of the density on a bond between two like atoms of a non-metal or metalloid to those atoms.", "Electrons between the atoms, as in an electride, count as an atom's unless the density has a maximum there.", "The values leave out spin–orbit coupling."], "structure": {"origin_choice": 2, "cell": {"a": 4.334, "c": 9.961}, "sites": [["La", "2c", 0.25, 0.25, 0.2538], ["Ni", "2a", 0.75, 0.25, 0], ["Ni", "2c", 0.25, 0.25, 0.6128], ["Ga", "2b", 0.75, 0.25, 0.5], ["Sb", "2c", 0.25, 0.25, 0.8654]], "relaxed_in": "r²SCAN", "starting_structure": "a calculated one from the Open Quantum Materials Database"}, "values": {"mean_charges_e": {"La": 1.53, "Ni": -0.47, "Ga": -0.1, "Sb": -0.48}, "charges_of_unlike_sites_e": {"Ni1": -0.3, "Ni2": -0.65}, "mean_basin_volumes_Å3": {"La": 21.4, "Ni": 15.6, "Ga": 17.0, "Sb": 24.0}}, "ground_state": {"method": "r²SCAN", "program": "our DFT code", "energy_above_hull_meV_per_atom": 100, "magnetic_order": "none"}, "run_times": {"this_property": ["Our DFT code, r²SCAN single point with Bader charges (10 atoms, 486 k-points): 68 s on 4 vCPUs (Intel Xeon)."]}}